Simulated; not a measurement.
{"formula": "CdAl4Sb4S", "space_group": "R3m", "property": "point defect", "of": {"defect": "C on Sb's site", "site": ["Sb", "3a", 0, 0, 0.744]}, "method": {"name": "HSE06 supercell at one k-point, with the atoms held where r²SCAN+rVV10 left them after a search in PBEsol, and corrected for its size", "program": "VASP 6.6.1, with our DFT code for the band gap and the permittivities, and pydefect 0.10.1 for the correction"}, "notes": ["Only the nearest neighbours are listed, so longer bonds may be left out.", "A shallow level's depth isn't the hybrid's own, since the model takes its mass and permittivity from the study in r²SCAN.", "The remaining notes are on the crystal's structure and ground state.", "Without spin–orbit coupling, a narrow gap in r²SCAN+rVV10 of a compound of Sb, Te, Hg or Tl can be too wide as well as too narrow.", "With spin–orbit coupling a gap in r²SCAN+rVV10 is usually too narrow, so it needn't be nearer the real one than the gap without."], "caution": "Some of these results are doubtful; see the notes after them.", "structure": {"cell": {"a": 4.325, "c": 52.529}, "sites": [["Cd", "3a", 0, 0, 0], ["Al", "3a", 0, 0, 0.1961], ["Al", "3a", 0, 0, 0.3936], ["Al", "3a", 0, 0, 0.5973], ["Al", "3a", 0, 0, 0.7948], ["Sb", "3a", 0, 0, 0.1452], ["Sb", "3a", 0, 0, 0.5465], ["Sb", "3a", 0, 0, 0.744], ["Sb", "3a", 0, 0, 0.9475], ["S", "3a", 0, 0, 0.3504]], "relaxed_in": "r²SCAN+rVV10", "starting_structure": "a calculated one, made by putting other elements into a structure from the Materials Project or the Crystallography Open Database and relaxing it with the learned potential PET-OMat"}, "values": {"host_band_gap_eV": 1.34, "stable_charges": [0, -1], "transition_levels": [{"charges": "0/-1", "above_valence_band_eV": 0.05, "below_conduction_band_eV": 1.29, "kind": "shallow acceptor"}]}, "ground_state": {"method": "r²SCAN+rVV10", "program": "our DFT code", "energy_above_hull_meV_per_atom": 16, "magnetic_order": "none"}, "notes_on_the_results": {"notes": ["Charges from +1 to −1 were calculated, in a supercell of 70 atoms whose images lie 11.4 Å apart. There, at one mean-value k-point, away from Γ, VASP relaxed twelve defect structures with PBEsol, and then, with r²SCAN+rVV10, the best at each charge that the defect held. A relaxation stops, often at its first step in the second functional, once it is predicted to gain under 4 meV more in the first or 8 meV in the second, and that gain is counted. One that runs out of steps may have up to 50 meV left. The size correction (after Kumagai and Oba) uses a static permittivity of 11.3. Of three sites it is on the one that is lowest at a charge of −1, by 0.09 and 0.57 eV in PBEsol. Its other charges were started only there, and on another site its levels may differ. Of the four sites that Sb has, only three were calculated.", "VASP then ran HSE06 on two of the defect's structures and on the perfect cell, with the atoms held. Those are the states that were stable in r²SCAN or might become so, and the hybrid hasn't tested any other charge. The valence-band top is the perfect cell's highest level, moved by r²SCAN's step from its k-point to the true top, and the gap of 1.3 eV is HSE06's by our DFT code. These values leave out spin–orbit coupling, which narrows the ground state's gap by 0.20 eV.", "As the Fermi level rises through the gap, the defect's charge goes from 0 to −1. (0/−1) is shallow: no deeper state of its hole was found, and a hydrogen-like model with a calculated band mass of 0.48 free-electron masses binds it by roughly 0.051 eV. No positive state was found to be stable in the gap.", "Counting from the valence-band top, the study from r²SCAN+rVV10's energies, in the same gap, has (0/−1) shallow, about 0.051 eV from the valence-band top by a hydrogen-like model.", "At a charge of −1, it has 4 Al at 2.04 Å, where Sb had 4 Al at 2.66 Å.", "In HSE06 some of the charge is in a band at a charge of 0, so that state is left out.", "These further numbers aren't settled. A state at a charge of 0 isn't counted, since some of the charge is in a band. If it is counted, then by HSE06's own states, at 0 and −1, (0/−1) lies 0.02 eV above the valence-band top. The energy of so spread a hole depends on the cell. At its one k-point, the perfect crystal's highest filled level lies 0.23 eV below the valence-band top, and the hole gains up to 0.07 eV by exchange with itself."], "on_the_method": {"known_error": "Only two deep acceptors' levels were checked, which were 0.06 and 0.13 eV deeper than measured."}}, "run_times": {"this_property": ["Our DFT code, r²SCAN single point, 2 runs (10 atoms): 10 s (49 k-points) and 15 s (169 k-points) on 4 vCPUs (AMD EPYC).", "Our DFT code, r²SCAN single point with band energies, 2 runs (10 atoms, 49 k-points): 8 s (bands at 3 k-points) and 13 s (bands at 28 k-points) on 4 vCPUs (AMD EPYC).", "Our DFT code, HSE06 single point (10 atoms, 64 k-points): 55 s on 16 vCPUs (Intel Xeon).", "Our DFT code, r²SCAN single point with band energies (10 atoms, 100 k-points, bands at 4 k-points): 16 s on 4 vCPUs (Intel Xeon Platinum 8124M).", "Our DFT code, r²SCAN DFPT Γ-point phonons, permittivity and Born charges with their ground state (10 atoms, 100 k-points, 200-point k-mesh for the density and further k-points of its own for the field's response): 5.7 min on 4 vCPUs (Intel Xeon 6975P-C).", "pydefect, finite-size charge corrections, 12 runs: 1 to 4 s each on 4 vCPUs, summing to 41 s.", "Its runs, timed or not, include those on the perfect crystal, and the semilocal search for the defect's structures."]}}